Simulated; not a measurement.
{"formula": "CsAuCl3", "space_group": "Pm-3m", "property": "Mössbauer parameters", "of": {"nucleus": "197Au"}, "method": {"name": "r²SCAN+rVV10", "program": "dft", "known_error": "In our tests on ten salts, and no alloy, its splittings missed the measured ones by 0.4 mm/s on average, and by as much where they were small."}, "notes": ["The parameters are for atoms at rest. They are calculated with harder PAW data than usual. Velocities are for the γ ray of 77.3 keV.", "The line was fitted to shifts from −1.47 to +2.45 mm/s, so one outside that range may be further off.", "The values leave out spin–orbit coupling."], "caution": "The crystal's structure or ground state is in some doubt; see the notes after the results.", "structure": {"cell": {"a": 5.105}, "sites": [["Cs", "1a", 0, 0, 0], ["Au", "1b", 0.5, 0.5, 0.5], ["Cl", "3c", 0, 0.5, 0.5]], "relaxed_in": "r²SCAN+rVV10", "starting_structure": "a calculated one from the Materials Project"}, "values": {"sites": {"Au": {"isomer_shift_mm_per_s": null, "quadrupole_splitting_mm_per_s": 0}}}, "ground_state": {"method": "r²SCAN+rVV10", "program": "dft", "energy_above_hull_meV_per_atom": 45, "magnetic_order": "none"}, "notes_on_the_results": {"notes": ["At Au the isomer shift comes out as −3.44 mm/s.", "By Löwdin's projections, Au's d orbitals hold 9.49 electrons. These counts move charge from anions to cations, so they compare only between sites with like neighbours, and to about 0.03 electron.", "The isomer shift is against a source in Pt, from the density at the nucleus by a straight line that is fitted to the measured shifts of 12 sites. It misses those by nearly a fifth of their range, so the shift isn't given as a value.", "The remaining notes are on the crystal's structure and ground state.", "The crystal lies 45 meV per atom above another structure of this formula, a measured one (COD 1010201) in space group I4/mmm.", "In our runs, under 1% of the halogen-rich crystals that began from a measured structure were metals without moments. So the real crystal may distort, split its valences or take moments, and have a gap, though HSE06 seldom opened one in such a metal's own structure."]}, "run_times": {"this_property": ["r²SCAN+rVV10 single point with electric field gradients, 2 runs (5 atoms, 800 eV cutoff): 23 s (1,458 k-points) and 37 s (3,456 k-points) on 4 vCPUs (AMD EPYC).", "r²SCAN+rVV10 single point (5 atoms, 686 k-points): 9 s on 4 vCPUs (AMD EPYC).", "Together these used 4.6 vCPU-minutes."]}}